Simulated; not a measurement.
{"formula": "W5Si3", "space_group": "I4/mcm", "property": "dilute substitutional solute", "of": {"solute": "Hf"}, "method": {"name": "r²SCAN supercell, relaxed in a fixed cell and corrected for its strain", "program": "dft", "known_error": "In pure non-magnetic metals, plain r²SCAN missed 22 measured heats of solution by 0.13 eV on average and up to 0.5, 32 changes of volume by 0.6 Å³ and up to 3.8, with transition metals' the worst, and 18 bindings with a vacancy by 0.07 eV and up to 0.2, and all three heats at saturation were 0.3 to 0.7 eV too high; no compound was checked."}, "notes": ["One atom of Hf took the place of one of W or Si in a supercell of 48 atoms that repeats every 9.6 Å, and the atoms were relaxed in the fixed cell. Each of four unlike sites was calculated.", "No site between the atoms was calculated. Each relaxation kept its starting symmetry, so a lower form with less would have been missed. Zero-point motion and the entropy of vibrations are left out.", "An element's sites are numbered in the order in which the structure lists them.", "The values leave out spin–orbit coupling."], "values": {"replaces": "W", "site": ["W", "16k", 0.0755, 0.2236, 0], "heat_of_solution_from_its_element_eV": -1.22, "chemical_potential_of_the_replaced_atom_for_that_heat_from_its_element_eV": 0.0, "heat_of_solution_at_saturation_eV": 0.27, "change_of_volume_Å3_per_solute_atom": 4.6}, "structure": {"cell": {"a": 9.618, "c": 4.941}, "sites": [["W", "4b", 0, 0.5, 0.25], ["W", "16k", 0.0755, 0.2236, 0], ["Si", "4a", 0, 0, 0.25], ["Si", "8h", 0.1678, 0.6678, 0]], "relaxed_in": "r²SCAN", "starting_structure": "a calculated one from the Materials Project"}, "ground_state": {"method": "r²SCAN", "program": "dft", "energy_above_hull_meV_per_atom": 20, "magnetic_order": "none"}, "notes_on_the_results": {"notes": ["Its heat of solution on W2 is −1.22 eV, counted from hcp Hf (space group P6_3/mmc), so dissolving it gives off heat. That is for the growth of the host that favours the solute most, with a chemical potential, counted from the element at 0 K, of 0.00 eV for W, in equilibrium with solid W₃Si₄ from Alexandria. It would be −0.41 eV on W1, 1.59 eV on Si2 and 3.27 eV on Si1, in the growth that favours each. At saturation the heat on W2 is 0.27 eV, with chemical potentials, counted from the elements at 0 K, of −1.49 eV for Hf and 0.00 eV for W, in equilibrium with solid W₃Si₄ from Alexandria and solid HfWSi from the Materials Project. That heat depends on how stable solid W₃Si₄ really is, for which only a predicted structure was used. The higher that is, the less dissolves. The host lies 20 meV per atom above its competing phases, which set the chemical potentials. Its own atoms' are on average that much higher, and one element's may be several times that, which would shift the heats.", "Relaxing moves the nearest atoms: 6 Si by 0.04 Å outwards on average; 5 W by 0.03 Å outwards on average. By the cell's stress and the host's bulk modulus, each atom of Hf would swell the crystal by 4.6 Å³, or 32% of a mean atom's volume. For the fixed cell's strain, 0.02 eV has been taken off its energy there. No moment was put on the solute."]}, "run_times": {"this_property": ["Choice of a supercell: 3 s on 16 vCPUs (AMD EPYC).", "r²SCAN single point, 11 runs: from 47 s (48 atoms, 3×3×3 k-mesh, spin-polarised) to 2.2 min (48 atoms, 200 k-points) on 16 vCPUs (AMD EPYC), summing to 12 min.", "r²SCAN relaxation in a fixed cell, 8 runs (48 atoms, 3×3×3 k-mesh): from 24 s (4 steps) to 56 s (5 steps) on 16 vCPUs (AMD EPYC), summing to 4.8 min.", "Together these used 4.4 vCPU-hours.", "Its runs, timed or not, include those on the perfect crystal, but not any shared ones behind its elements' energies and its competing phases."]}}